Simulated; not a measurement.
{"material": "amorphous Be₀.₇Hf₀.₃O₁.₃ on InGaAs₂", "family": "amorphous insulators on silicon, germanium and other cubic channels", "design": {"channel": "InGaAs2", "host": "Be", "guest": "Hf", "share": 0.3, "nitrogen": 0}, "what": "one periodic stack of amorphous Be₀.₇Hf₀.₃O₁.₃ and InGaAs₂(001), with two interfaces", "formula": "Be53Ga24Hf23In24As40O111", "method": "A stack is periodic, with two abrupt interfaces on InGaAs₂(001), and has no native oxide, interlayer, hydrogen or fixed charge. Both of the channel's faces end in Ga and In. The insulator has just enough extra anions to take the electrons of the faces' cut bonds. The channel is an unstrained, ordered cell of eight atoms, and not a random alloy. The insulator was melted and quenched between the faces by the learned potential PET-MAD, with every mass set to 25 u, under restraints that keep the channel whole, its back bonds free of anions, the anions apart and the film unpolarised. Then r²SCAN relaxed it for up to about eight steps at one k-point, with the channel's inner planes held, and lined up the two sides by the potentials at their atoms. The insulator's edges are medians over 6 cells of the glass alone, which PET-MAD quenched and r²SCAN relaxed. They are from PBE0 with 1/ε∞ of exact exchange, in one snapshot of PET-MAD's zero-point and 300 K vibrations. The channel's edges are HSE06's at r²SCAN's lattice, with the valence edge raised as spin–orbit coupling raises r²SCAN's. The code is our DFT code, but for the channel's lattice and spin–orbit shift and the glass's ε∞, which are VASP's.", "check_against_measurements": {"summary": "This method failed its check, against internal photoemission from one group on 12 channels and photoemission from seven groups on silicon. Between channels, a change in the insulator's conduction edge over the channel's valence edge was 0.68 eV off (root mean square), where 0.5 was allowed and predicting no change gives 0.70. A change of insulator was 0.69 eV off for electrons, against 0.64, and 0.87 for holes, against 0.92. Without silica, both were about twice as far off as predicting no change. Against internal photoemission, the conduction edges of insulators other than silica lay 0.5 eV too low on silicon, on average, and 0.5 eV too high on germanium. Barriers for holes were 0.7 eV too high on average, and Al₂O₃'s and HfO₂'s on silicon 0.9 to 2.3 eV too high. Nine of the alloy channels weren't compared, SiGe among them. The channel's gap, which the barrier for electrons subtracts, is unchecked, as are the density, the permittivity and the bonds.", "properties": {}}, "caveats": ["The potential feels no long-range field, and it sets where the ions near the interface end up, and so the interface's dipole. Melting eight pairs again in r²SCAN moved their mean barriers by up to 0.7 eV, and the standard errors leave that out.", "A stack has a gap if r²SCAN gives it over 0.3 eV at its one k-point. The others are averaged in, and the mean is unsound if they are the majority.", "By our own rule, a cell is partly crystallised if its cations' strongest Bragg peak is over half a perfect crystal's. Glassy ones have 0.15 to 0.4 of it, and some lie between.", "The hybrid's gaps of these glasses can miss those of real films by about 2 eV either way. Silica's is 9.9 eV against a measured 8.9 (Afanas'ev and Stesmans, 2000)."], "this_stack": {"electron_barrier_ev": 2.848, "hole_barrier_ev": 3.743, "r2scan_gap_at_one_k_point_ev": 1.616}, "mean_of_all_stacks": {"electron_barrier_ev": 3.339, "hole_barrier_ev": 3.252, "percent_with_a_gap": 100.0}, "partly_crystallised": false, "strongest_bragg_peak_of_the_cations": 0.138, "mean_atom_of_the_channel_faces": {"bonds_to_insulator_anions": 2.125, "bonds_to_insulator_cations": 0.125, "bonds_along_the_face": 0.0, "share_with_under_four_bonds": 0.0}, "largest_force_left_ev_angstrom": 0.165, "quench_ps": 14.7, "structure_from_learned_potential": {"lattice_angstrom": [[11.782, 0.0, 0.0], [0.0, 11.782, 0.0], [0.0, 0.0, 31.512]], "sites_fractional": [["Ga", 0.0105, 0.0373, 0.4567], ["In", 0.2541, 0.2542, 0.4721], ["Ga", 0.9815, 0.5093, 0.4704], ["In", 0.2647, 0.7676, 0.466], ["Ga", 0.4766, 0.9956, 0.4652], ["In", 0.7702, 0.2982, 0.4761], ["Ga", 0.4554, 0.4934, 0.4618], ["In", 0.7566, 0.7549, 0.4701], ["As", 0.1101, 0.3818, 0.4265], ["As", 0.383, 0.1348, 0.4201], ["As", 0.1062, 0.8742, 0.4219], ["As", 0.3767, 0.635, 0.4138], ["As", 0.6084, 0.3787, 0.4251], ["As", 0.8695, 0.1487, 0.4212], ["As", 0.6134, 0.8746, 0.4232], ["As", 0.8773, 0.6277, 0.4199], ["Ga", 0.0021, 0.259, 0.3752], ["In", 0.2487, 0.0004, 0.3757], ["Ga", 0.9995, 0.7508, 0.3735], ["In", 0.2424, 0.4963, 0.3743], ["Ga", 0.5029, 0.2505, 0.3745], ["In", 0.7476, 0.0009, 0.3751], ["Ga", 0.5043, 0.7511, 0.3723], ["In", 0.7429, 0.496, 0.3743], ["As", 0.1151, 0.125, 0.3271], ["As", 0.385, 0.375, 0.3271], ["As", 0.1151, 0.625, 0.3271], ["As", 0.385, 0.875, 0.3271], ["As", 0.6151, 0.125, 0.3271], ["As", 0.885, 0.375, 0.3271], ["As", 0.6151, 0.625, 0.3271], ["As", 0.885, 0.875, 0.3271], ["Ga", 0.0, 0.0, 0.2804], ["In", 0.25, 0.25, 0.2804], ["Ga", 0.0, 0.5, 0.2804], ["In", 0.25, 0.75, 0.2804], ["Ga", 0.5, 0.0, 0.2804], ["In", 0.75, 0.25, 0.2804], ["Ga", 0.5, 0.5, 0.2804], ["In", 0.75, 0.75, 0.2804], ["As", 0.1151, 0.375, 0.2337], ["As", 0.385, 0.125, 0.2337], ["As", 0.1151, 0.875, 0.2337], ["As", 0.385, 0.625, 0.2337], ["As", 0.6151, 0.375, 0.2337], ["As", 0.885, 0.125, 0.2337], ["As", 0.6151, 0.875, 0.2337], ["As", 0.885, 0.625, 0.2337], ["Ga", 0.0, 0.25, 0.1869], ["In", 0.25, 0.0, 0.1869], ["Ga", 0.0, 0.75, 0.1869], ["In", 0.25, 0.5, 0.1869], ["Ga", 0.5, 0.25, 0.1869], ["In", 0.75, 0.0, 0.1869], ["Ga", 0.5, 0.75, 0.1869], ["In", 0.75, 0.5, 0.1869], ["As", 0.1151, 0.125, 0.1402], ["As", 0.385, 0.375, 0.1402], ["As", 0.1151, 0.625, 0.1402], ["As", 0.385, 0.875, 0.1402], ["As", 0.6151, 0.125, 0.1402], ["As", 0.885, 0.375, 0.1402], ["As", 0.6151, 0.625, 0.1402], ["As", 0.885, 0.875, 0.1402], ["Ga", 0.0032, 0.0001, 0.0919], ["In", 0.2543, 0.2452, 0.0926], ["Ga", 0.9962, 0.5028, 0.0952], ["In", 0.2554, 0.7467, 0.0945], ["Ga", 0.5098, 0.9923, 0.0938], ["In", 0.7621, 0.2392, 0.0918], ["Ga", 0.5072, 0.492, 0.0942], ["In", 0.7525, 0.7496, 0.0909], ["As", 0.1157, 0.3819, 0.0507], ["As", 0.3939, 0.1146, 0.0481], ["As", 0.1269, 0.8772, 0.0481], ["As", 0.3997, 0.6245, 0.0502], ["As", 0.6274, 0.3692, 0.0473], ["As", 0.8976, 0.1217, 0.0396], ["As", 0.6392, 0.8941, 0.0432], ["As", 0.8868, 0.618, 0.0441], ["Ga", 0.9964, 0.2802, 0.9994], ["In", 0.285, 0.9714, 0.0008], ["Ga", 0.0185, 0.745, 0.0042], ["In", 0.2405, 0.5232, 0.0092], ["Ga", 0.5227, 0.2283, 0.0049], ["In", 0.7603, 0.0302, 0.9797], ["Ga", 0.518, 0.7581, 0.0079], ["In", 0.7661, 0.4768, 0.9959], ["O", 0.1318, 0.179, 0.8659], ["Hf", 0.0149, 0.9023, 0.6541], ["Hf", 0.4908, 0.4978, 0.7673], ["Be", 0.4747, 0.7858, 0.7364], ["O", 0.8484, 0.7699, 0.6035], ["O", 0.3364, 0.094, 0.8176], ["O", 0.1267, 0.6657, 0.5903], ["Be", 0.5703, 0.8773, 0.6218], ["O", 0.869, 0.3404, 0.9724], ["O", 0.862, 0.8298, 0.6815], ["O", 0.5878, 0.8817, 0.5697], ["O", 0.3255, 0.8968, 0.8588], ["O", 0.7009, 0.9368, 0.6312], ["Be", 0.9733, 0.5492, 0.7677], ["Be", 0.6194, 0.3569, 0.5485], ["O", 0.5649, 0.0473, 0.5095], ["O", 0.2756, 0.4858, 0.9441], ["O", 0.2296, 0.9115, 0.7863], ["Hf", 0.6225, 0.0985, 0.6496], ["Be", 0.8838, 0.8289, 0.9271], ["O", 0.5003, 0.3277, 0.5659], ["Hf", 0.2627, 0.0657, 0.8761], ["O", 0.427, 0.7607, 0.5415], ["Hf", 0.609, 0.6162, 0.9113], ["O", 0.9199, 0.7648, 0.8868], ["Be", 0.1448, 0.8799, 0.8242], ["O", 0.2184, 0.666, 0.7491], ["O", 0.3576, 0.3985, 0.4895], ["O", 0.6996, 0.2466, 0.5371], ["Be", 0.6173, 0.5812, 0.5272], ["Be", 0.3499, 0.8743, 0.5378], ["O", 0.8552, 0.2011, 0.7142], ["O", 0.1694, 0.0531, 0.5598], ["O", 0.223, 0.8363, 0.5517], ["O", 0.8758, 0.4271, 0.5017], ["Hf", 0.6007, 0.7257, 0.7982], ["Be", 0.6738, 0.1122, 0.8229], ["O", 0.8542, 0.619, 0.6695], ["O", 0.4978, 0.5707, 0.5098], ["Hf", 0.5613, 0.1428, 0.9004], ["O", 0.6117, 0.8269, 0.7411], ["Be", 0.1449, 0.9305, 0.5671], ["Hf", 0.6244, 0.3531, 0.6738], ["Be", 0.7914, 0.2507, 0.5867], ["Be", 0.4124, 0.8483, 0.655], ["Be", 0.826, 0.0912, 0.8874], ["Be", 0.9316, 0.1561, 0.6755], ["Be", 0.3917, 0.6366, 0.5341], ["O", 0.7105, 0.5962, 0.7848], ["Be", 0.2802, 0.566, 0.7253], ["Be", 0.9971, 0.2234, 0.6038], ["O", 0.7193, 0.2247, 0.6312], ["O", 0.2618, 0.2512, 0.5391], ["Be", 0.5491, 0.7773, 0.5437], ["O", 0.9436, 0.8339, 0.9687], ["O", 0.1508, 0.9518, 0.6879], ["O", 0.2723, 0.3713, 0.8786], ["Hf", 0.4309, 0.6088, 0.6386], ["O", 0.7069, 0.4929, 0.935], ["O", 0.8072, 0.3354, 0.8885], ["Be", 0.738, 0.5688, 0.8373], ["Hf", 0.1513, 0.3229, 0.6536], ["O", 0.3912, 0.1828, 0.9002], ["O", 0.5036, 0.2406, 0.6453], ["O", 0.1108, 0.7541, 0.8243], ["O", 0.6247, 0.2003, 0.7112], ["Be", 0.6877, 0.3989, 0.8962], ["O", 0.9803, 0.0312, 0.5158], ["Be", 0.1365, 0.5349, 0.596], ["Be", 0.8393, 0.2723, 0.931], ["O", 0.4766, 0.9714, 0.6418], ["O", 0.117, 0.9758, 0.8554], ["O", 0.274, 0.6321, 0.508], ["O", 0.2875, 0.6949, 0.9171], ["O", 0.4568, 0.5268, 0.9012], ["Hf", 0.7566, 0.8723, 0.5659], ["O", 0.4442, 0.8334, 0.7877], ["O", 0.0227, 0.3727, 0.8606], ["Hf", 0.9975, 0.6473, 0.8571], ["O", 0.9621, 0.2937, 0.6462], ["Be", 0.2216, 0.761, 0.5922], ["Hf", 0.2284, 0.7755, 0.6968], ["Be", 0.3436, 0.5787, 0.9191], ["O", 0.0773, 0.4759, 0.6338], ["O", 0.0633, 0.565, 0.7999], ["O", 0.9919, 0.2232, 0.7962], ["O", 0.0932, 0.299, 0.9536], ["O", 0.5956, 0.6685, 0.9704], ["Be", 0.3044, 0.3712, 0.8314], ["Be", 0.1677, 0.578, 0.5247], ["Be", 0.4869, 0.2142, 0.5924], ["O", 0.7184, 0.0178, 0.7042], ["O", 0.6246, 0.4348, 0.7334], ["O", 0.4299, 0.4081, 0.823], ["Be", 0.2583, 0.0394, 0.7823], ["O", 0.3521, 0.1558, 0.6056], ["O", 0.287, 0.7959, 0.6342], ["O", 0.8651, 0.5339, 0.8484], ["Be", 0.7486, 0.1421, 0.7341], ["O", 0.4027, 0.8417, 0.9808], ["O", 0.767, 0.902, 0.9275], ["Be", 0.8184, 0.4653, 0.5476], ["Be", 0.8308, 0.7348, 0.6489], ["O", 0.1785, 0.4765, 0.5554], ["O", 0.2892, 0.2428, 0.6833], ["O", 0.5714, 0.1069, 0.5837], ["O", 0.0417, 0.8775, 0.5928], ["O", 0.3, 0.3667, 0.621], ["Be", 0.6556, 0.1154, 0.5397], ["O", 0.6808, 0.4738, 0.5387], ["O", 0.0581, 0.1628, 0.6958], ["O", 0.2751, 0.9849, 0.9337], ["Be", 0.5331, 0.933, 0.7881], ["Be", 0.89, 0.0812, 0.545], ["Be", 0.3956, 0.0315, 0.6065], ["Hf", 0.977, 0.7087, 0.5602], ["Hf", 0.4097, 0.3518, 0.9199], ["O", 0.1354, 0.6549, 0.9812], ["O", 0.5744, 0.3167, 0.9063], ["Hf", 0.9854, 0.2855, 0.739], ["O", 0.1281, 0.3652, 0.7193], ["O", 0.7685, 0.0293, 0.5451], ["O", 0.438, 0.2288, 0.7622], ["O", 0.3423, 0.4563, 0.7411], ["Be", 0.3365, 0.8697, 0.811], ["O", 0.384, 0.5676, 0.5812], ["O", 0.6281, 0.8948, 0.82], ["O", 0.9151, 0.0898, 0.8525], ["O", 0.9032, 0.1784, 0.576], ["O", 0.3872, 0.8346, 0.7044], ["Be", 0.0429, 0.0807, 0.8589], ["Hf", 0.6476, 0.883, 0.883], ["O", 0.3954, 0.9749, 0.5642], ["O", 0.867, 0.8029, 0.5216], ["Be", 0.1033, 0.0812, 0.5208], ["O", 0.5466, 0.031, 0.756], ["O", 0.6053, 0.1381, 0.9655], ["Be", 0.2298, 0.1645, 0.5765], ["O", 0.2162, 0.117, 0.7478], ["O", 0.7648, 0.1354, 0.7875], ["Hf", 0.336, 0.397, 0.5569], ["Be", 0.0931, 0.2754, 0.8308], ["Be", 0.8939, 0.409, 0.8638], ["Hf", 0.3798, 0.8461, 0.9165], ["O", 0.415, 0.3183, 0.9788], ["O", 0.8361, 0.1408, 0.9319], ["O", 0.9047, 0.0318, 0.6574], ["O", 0.8988, 0.5656, 0.5758], ["O", 0.6602, 0.7129, 0.5292], ["Be", 0.443, 0.1666, 0.8071], ["O", 0.5219, 0.7667, 0.8983], ["O", 0.704, 0.0636, 0.8703], ["O", 0.4942, 0.6055, 0.8203], ["Be", 0.1491, 0.0746, 0.7089], ["O", 0.5136, 0.7599, 0.6378], ["Hf", 0.7807, 0.5362, 0.7278], ["O", 0.5153, 0.9751, 0.9051], ["Be", 0.1402, 0.6661, 0.7888], ["O", 0.9037, 0.4386, 0.7521], ["O", 0.2086, 0.3187, 0.8035], ["O", 0.5528, 0.1567, 0.8324], ["O", 0.0452, 0.6167, 0.5086], ["O", 0.823, 0.3791, 0.5865], ["Be", 0.6331, 0.9516, 0.7317], ["O", 0.6418, 0.487, 0.8595], ["O", 0.779, 0.4251, 0.6758], ["Hf", 0.9026, 0.462, 0.6313], ["Be", 0.532, 0.1561, 0.742], ["Be", 0.518, 0.0037, 0.5537], ["O", 0.498, 0.6509, 0.7422], ["O", 0.0578, 0.7487, 0.6827], ["Be", 0.3638, 0.2532, 0.6423], ["Hf", 0.1286, 0.4025, 0.9086], ["O", 0.1367, 0.1179, 0.4759], ["O", 0.0909, 0.5769, 0.9035], ["O", 0.3601, 0.9065, 0.4859], ["Be", 0.7959, 0.9505, 0.671], ["O", 0.5359, 0.4866, 0.6538], ["O", 0.1256, 0.2157, 0.6061], ["Be", 0.8843, 0.1484, 0.8103], ["Hf", 0.278, 0.2842, 0.7451], ["O", 0.9131, 0.6483, 0.7443], ["Be", 0.1685, 0.6507, 0.9345], ["Be", 0.9396, 0.7092, 0.702], ["O", 0.2982, 0.6112, 0.6797], ["Be", 0.5039, 0.4976, 0.8504], ["O", 0.6912, 0.7009, 0.8591]]}, "structure_after_r2scan": {"lattice_angstrom": [[11.782, 0.0, 0.0], [0.0, 11.782, 0.0], [0.0, 0.0, 31.512]], "sites_fractional": [["Ga", 0.0073, 0.0367, 0.4576], ["In", 0.2529, 0.2449, 0.4716], ["Ga", 0.9775, 0.501, 0.4694], ["In", 0.2632, 0.7674, 0.4657], ["Ga", 0.4796, 0.9887, 0.4645], ["In", 0.7698, 0.2942, 0.4732], ["Ga", 0.4516, 0.4886, 0.4606], ["In", 0.7503, 0.7445, 0.4711], ["As", 0.1086, 0.376, 0.4264], ["As", 0.3867, 0.1305, 0.4201], ["As", 0.1027, 0.8727, 0.4227], ["As", 0.3779, 0.6356, 0.4143], ["As", 0.6065, 0.3773, 0.4243], ["As", 0.8696, 0.1473, 0.42], ["As", 0.614, 0.8687, 0.4229], ["As", 0.8765, 0.626, 0.4202], ["Ga", 0.0022, 0.2573, 0.3744], ["In", 0.2477, 0.9991, 0.3766], ["Ga", 0.998, 0.7497, 0.3736], ["In", 0.2415, 0.4952, 0.3751], ["Ga", 0.5013, 0.2496, 0.3739], ["In", 0.7465, 0.999, 0.3754], ["Ga", 0.5039, 0.7501, 0.3718], ["In", 0.7422, 0.4958, 0.3744], ["As", 0.1151, 0.125, 0.3271], ["As", 0.385, 0.375, 0.3271], ["As", 0.1151, 0.625, 0.3271], ["As", 0.385, 0.875, 0.3271], ["As", 0.6151, 0.125, 0.3271], ["As", 0.885, 0.375, 0.3271], ["As", 0.6151, 0.625, 0.3271], ["As", 0.885, 0.875, 0.3271], ["Ga", 0.0, 0.0, 0.2804], ["In", 0.25, 0.25, 0.2804], ["Ga", 0.0, 0.5, 0.2804], ["In", 0.25, 0.75, 0.2804], ["Ga", 0.5, 0.0, 0.2804], ["In", 0.75, 0.25, 0.2804], ["Ga", 0.5, 0.5, 0.2804], ["In", 0.75, 0.75, 0.2804], ["As", 0.1151, 0.375, 0.2337], ["As", 0.385, 0.125, 0.2337], ["As", 0.1151, 0.875, 0.2337], ["As", 0.385, 0.625, 0.2337], ["As", 0.6151, 0.375, 0.2337], ["As", 0.885, 0.125, 0.2337], ["As", 0.6151, 0.875, 0.2337], ["As", 0.885, 0.625, 0.2337], ["Ga", 0.0, 0.25, 0.1869], ["In", 0.25, 0.0, 0.1869], ["Ga", 0.0, 0.75, 0.1869], ["In", 0.25, 0.5, 0.1869], ["Ga", 0.5, 0.25, 0.1869], ["In", 0.75, 0.0, 0.1869], ["Ga", 0.5, 0.75, 0.1869], ["In", 0.75, 0.5, 0.1869], ["As", 0.1151, 0.125, 0.1402], ["As", 0.385, 0.375, 0.1402], ["As", 0.1151, 0.625, 0.1402], ["As", 0.385, 0.875, 0.1402], ["As", 0.6151, 0.125, 0.1402], ["As", 0.885, 0.375, 0.1402], ["As", 0.6151, 0.625, 0.1402], ["As", 0.885, 0.875, 0.1402], ["Ga", 0.0022, 0.9996, 0.092], ["In", 0.2536, 0.2454, 0.0925], ["Ga", 0.9961, 0.5018, 0.0947], ["In", 0.2549, 0.7467, 0.0943], ["Ga", 0.5093, 0.9916, 0.0933], ["In", 0.7604, 0.24, 0.0915], ["Ga", 0.5058, 0.4921, 0.094], ["In", 0.7518, 0.7495, 0.0904], ["As", 0.1115, 0.3775, 0.0498], ["As", 0.3894, 0.1109, 0.0478], ["As", 0.1228, 0.8744, 0.0477], ["As", 0.3948, 0.6209, 0.0492], ["As", 0.6215, 0.3659, 0.0468], ["As", 0.8929, 0.117, 0.0395], ["As", 0.6353, 0.8908, 0.0419], ["As", 0.8826, 0.6138, 0.0436], ["Ga", 0.9899, 0.2738, 0.999], ["In", 0.2795, 0.968, 1.0], ["Ga", 0.0119, 0.7428, 0.0041], ["In", 0.233, 0.521, 0.0083], ["Ga", 0.5181, 0.2232, 0.0041], ["In", 0.7567, 0.0222, 0.9791], ["Ga", 0.5119, 0.754, 0.007], ["In", 0.7604, 0.4713, 0.9955], ["O", 0.1215, 0.1721, 0.8634], ["Hf", 0.0024, 0.8773, 0.6515], ["Hf", 0.4838, 0.4854, 0.7683], ["Be", 0.4629, 0.7723, 0.7357], ["O", 0.8603, 0.7704, 0.6081], ["O", 0.3263, 0.0852, 0.8163], ["O", 0.124, 0.6655, 0.587], ["Be", 0.5652, 0.8633, 0.6213], ["O", 0.8624, 0.3348, 0.9721], ["O", 0.8479, 0.8102, 0.6863], ["O", 0.5949, 0.8649, 0.5684], ["O", 0.3146, 0.8896, 0.8581], ["O", 0.6926, 0.919, 0.6335], ["Be", 0.9627, 0.5367, 0.768], ["Be", 0.6195, 0.3397, 0.545], ["O", 0.5725, 0.0314, 0.5091], ["O", 0.2654, 0.4776, 0.9435], ["O", 0.2178, 0.9031, 0.7857], ["Hf", 0.6165, 0.0874, 0.6499], ["Be", 0.8749, 0.8214, 0.9277], ["O", 0.4997, 0.315, 0.5628], ["Hf", 0.2513, 0.0579, 0.8749], ["O", 0.4295, 0.7553, 0.5354], ["Hf", 0.6001, 0.6087, 0.9105], ["O", 0.9118, 0.752, 0.8887], ["Be", 0.1322, 0.872, 0.8234], ["O", 0.2113, 0.6583, 0.7495], ["O", 0.3499, 0.3908, 0.4846], ["O", 0.6924, 0.2354, 0.5294], ["Be", 0.6073, 0.5585, 0.5272], ["Be", 0.3522, 0.871, 0.5353], ["O", 0.8395, 0.1808, 0.7132], ["O", 0.1701, 0.0537, 0.5606], ["O", 0.226, 0.8356, 0.5507], ["O", 0.8752, 0.418, 0.502], ["Hf", 0.5881, 0.7167, 0.798], ["Be", 0.6642, 0.1026, 0.8232], ["O", 0.8436, 0.6061, 0.6694], ["O", 0.4804, 0.538, 0.5165], ["Hf", 0.5516, 0.1343, 0.9005], ["O", 0.5987, 0.8114, 0.7401], ["Be", 0.1472, 0.9293, 0.5668], ["Hf", 0.6206, 0.3435, 0.6736], ["Be", 0.8072, 0.2422, 0.5983], ["Be", 0.404, 0.838, 0.6544], ["Be", 0.8182, 0.0879, 0.8863], ["Be", 0.917, 0.1052, 0.6857], ["Be", 0.3846, 0.633, 0.5341], ["O", 0.6954, 0.584, 0.784], ["Be", 0.2789, 0.5597, 0.727], ["Be", 0.0063, 0.2192, 0.6133], ["O", 0.7211, 0.2103, 0.6341], ["O", 0.264, 0.2521, 0.5393], ["Be", 0.5526, 0.7639, 0.5399], ["O", 0.933, 0.8325, 0.9696], ["O", 0.1369, 0.9308, 0.6866], ["O", 0.2612, 0.3624, 0.8778], ["Hf", 0.425, 0.5978, 0.6396], ["O", 0.6969, 0.4853, 0.9348], ["O", 0.7972, 0.3279, 0.8884], ["Be", 0.7263, 0.5595, 0.8362], ["Hf", 0.1641, 0.3399, 0.6515], ["O", 0.3816, 0.1739, 0.8994], ["O", 0.5052, 0.2325, 0.643], ["O", 0.0977, 0.7461, 0.8233], ["O", 0.6127, 0.1866, 0.711], ["Be", 0.6773, 0.391, 0.8961], ["O", 0.9779, 0.0394, 0.5171], ["Be", 0.139, 0.536, 0.5926], ["Be", 0.8324, 0.2655, 0.9308], ["O", 0.4719, 0.9611, 0.641], ["O", 0.1041, 0.9681, 0.8542], ["O", 0.2701, 0.6286, 0.5065], ["O", 0.2776, 0.6863, 0.9164], ["O", 0.447, 0.5191, 0.9011], ["Hf", 0.7623, 0.8768, 0.5708], ["O", 0.4312, 0.822, 0.7877], ["O", 0.0115, 0.364, 0.8591], ["Hf", 0.9868, 0.6379, 0.8564], ["O", 0.974, 0.3057, 0.6517], ["Be", 0.2214, 0.7568, 0.5901], ["Hf", 0.2183, 0.7626, 0.6957], ["Be", 0.3332, 0.5696, 0.9183], ["O", 0.0796, 0.4845, 0.6313], ["O", 0.0553, 0.5545, 0.7992], ["O", 0.981, 0.219, 0.791], ["O", 0.0845, 0.2895, 0.9525], ["O", 0.5883, 0.6643, 0.9692], ["Be", 0.2941, 0.3609, 0.8308], ["Be", 0.1645, 0.5708, 0.5216], ["Be", 0.4864, 0.2042, 0.5902], ["O", 0.7051, 0.0017, 0.7059], ["O", 0.6165, 0.4225, 0.7325], ["O", 0.4206, 0.3973, 0.824], ["Be", 0.2523, 0.0291, 0.7802], ["O", 0.3538, 0.1493, 0.6046], ["O", 0.2811, 0.7871, 0.6335], ["O", 0.8537, 0.5247, 0.8467], ["Be", 0.733, 0.1279, 0.7347], ["O", 0.3955, 0.8373, 0.98], ["O", 0.7584, 0.8932, 0.9268], ["Be", 0.8161, 0.4533, 0.5479], ["Be", 0.8219, 0.7229, 0.6507], ["O", 0.1787, 0.4721, 0.5531], ["O", 0.2961, 0.2502, 0.6818], ["O", 0.5731, 0.0967, 0.5832], ["O", 0.0416, 0.8755, 0.5905], ["O", 0.3122, 0.3685, 0.6179], ["Be", 0.6569, 0.109, 0.538], ["O", 0.6796, 0.4578, 0.5389], ["O", 0.0382, 0.1299, 0.7], ["O", 0.2652, 0.9781, 0.9327], ["Be", 0.5152, 0.9258, 0.7897], ["Be", 0.8948, 0.0842, 0.5499], ["Be", 0.395, 0.0242, 0.6051], ["Hf", 0.9732, 0.7006, 0.5582], ["Hf", 0.3995, 0.3432, 0.9192], ["O", 0.1259, 0.6503, 0.9802], ["O", 0.5644, 0.3088, 0.9059], ["Hf", 0.9731, 0.2754, 0.7316], ["O", 0.1238, 0.3478, 0.717], ["O", 0.7735, 0.0312, 0.5503], ["O", 0.4315, 0.221, 0.7626], ["O", 0.3349, 0.4471, 0.7422], ["Be", 0.3229, 0.8582, 0.8106], ["O", 0.3703, 0.5739, 0.5823], ["O", 0.6137, 0.8879, 0.8197], ["O", 0.9053, 0.0891, 0.8503], ["O", 0.9135, 0.169, 0.5858], ["O", 0.3769, 0.8236, 0.7037], ["Be", 0.0325, 0.075, 0.8571], ["Hf", 0.6383, 0.8749, 0.8825], ["O", 0.4013, 0.9662, 0.5632], ["O", 0.8559, 0.7979, 0.5243], ["Be", 0.1035, 0.0819, 0.5217], ["O", 0.5302, 0.0178, 0.7556], ["O", 0.5997, 0.1314, 0.9649], ["Be", 0.2324, 0.1657, 0.5769], ["O", 0.2181, 0.1019, 0.7429], ["O", 0.7525, 0.1254, 0.7871], ["Hf", 0.3444, 0.4005, 0.5519], ["Be", 0.0817, 0.2686, 0.8275], ["Be", 0.8828, 0.3999, 0.8624], ["Hf", 0.3702, 0.8377, 0.9159], ["O", 0.4093, 0.312, 0.9781], ["O", 0.8312, 0.1336, 0.9313], ["O", 0.8895, 0.0028, 0.6586], ["O", 0.8917, 0.561, 0.5752], ["O", 0.6484, 0.6846, 0.5236], ["Be", 0.4332, 0.1591, 0.8073], ["O", 0.5118, 0.7585, 0.8971], ["O", 0.6959, 0.0565, 0.8703], ["O", 0.483, 0.5959, 0.8204], ["Be", 0.1389, 0.0518, 0.7084], ["O", 0.5061, 0.7494, 0.6375], ["Hf", 0.7715, 0.524, 0.7274], ["O", 0.5071, 0.9664, 0.9054], ["Be", 0.1306, 0.6566, 0.7884], ["O", 0.8955, 0.4277, 0.7505], ["O", 0.2002, 0.3093, 0.8023], ["O", 0.5427, 0.1456, 0.8322], ["O", 0.0408, 0.6101, 0.5073], ["O", 0.8257, 0.3687, 0.5883], ["Be", 0.6165, 0.9368, 0.732], ["O", 0.6313, 0.4785, 0.8592], ["O", 0.7752, 0.413, 0.6754], ["Hf", 0.9034, 0.4605, 0.6318], ["Be", 0.5199, 0.1437, 0.7418], ["Be", 0.524, 0.9916, 0.5531], ["O", 0.4809, 0.6372, 0.7418], ["O", 0.0459, 0.7296, 0.6823], ["Be", 0.3672, 0.251, 0.6399], ["Hf", 0.1177, 0.393, 0.9073], ["O", 0.1375, 0.1112, 0.4762], ["O", 0.0813, 0.5675, 0.9025], ["O", 0.3565, 0.9084, 0.4847], ["Be", 0.7819, 0.9275, 0.6748], ["O", 0.5356, 0.4781, 0.6521], ["O", 0.1345, 0.2179, 0.6103], ["Be", 0.875, 0.1447, 0.8074], ["Hf", 0.2711, 0.2719, 0.7439], ["O", 0.9012, 0.6373, 0.7458], ["Be", 0.158, 0.6424, 0.9334], ["Be", 0.9274, 0.7003, 0.7043], ["O", 0.2908, 0.5982, 0.68], ["Be", 0.493, 0.4891, 0.8508], ["O", 0.6822, 0.6933, 0.8577]]}, "definitions": "The barrier for holes is the channel's valence edge less the insulator's, and that for electrons is the insulator's conduction edge less the channel's. By our own rule, the glass's valence edge passes over one filled level for every 20 anions, which in oxides usually puts it 0.2 to 0.7 eV under the highest, and with nitrogen can put it further. Its conduction edge passes over up to as many empty levels that are spread over fewer than ten atoms.", "run_times": ["r²SCAN and HSE06 on the channel's crystal in our DFT code (8 atoms): 279 s on 16 vCPUs (AMD EPYC).", "melt, quench and vibrations of the glass with PET-MAD, 6 runs (124 atoms): 1,548 to 3,564 s each on 4 vCPUs (AMD EPYC, Intel Xeon).", "r²SCAN relaxation of the glass in our DFT code, 6 runs (124 atoms): 141 to 421 s each on 16 vCPUs (AMD EPYC, Intel Xeon).", "levels of the glass in our DFT code, once with HSE06 and twice with dielectric-dependent PBE0, 6 runs (124 atoms): 295 to 444 s each on 16 vCPUs (AMD EPYC).", "melt and quench of the insulator on the channel with PET-MAD, 10 runs (275 atoms): 703 to 1,201 s each on 16 vCPUs (AMD EPYC, Intel Xeon).", "r²SCAN relaxation of the stack in our DFT code, 10 runs (275 atoms): 259 to 824 s each on 16 vCPUs (AMD EPYC, Intel Xeon)."]}